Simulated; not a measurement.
{"formula": "Ba2AgIn3Ge4", "space_group": "P-4m2", "property": "electric field gradients and quadrupole couplings", "method": {"name": "r²SCAN", "program": "dft", "known_error": "In our tests on 74 crystals, 83 quadrupole couplings of various elements lay typically 10% from the measured ones, and within 25% four times in five, though small ones can be far off."}, "notes": ["The gradients are for atoms at rest. Vzz is the tensor's principal value of largest size. A coupling is the size of eQVzz/h, for the isotope's tabulated quadrupole moment Q (Stone, IAEA, INDC(NDS)-0833, 2021). A site's number counts its element's sites in the structure's order.", "Spin–orbit coupling is left out, which can move the gradients at and beside In. In our tests it moved some heavy elements' by next to nothing, and Bi's in Bi₂Se₃ by over half."], "caution": "Some of these results are doubtful; see the notes after them.", "values": {"sites": {"Ba": {"Vzz_1e21_V_per_m2": -2.16, "asymmetry": 0.44, "isotope": "137Ba", "quadrupole_coupling_size_MHz": 12.3, "highest_NQR_line_MHz": 6.35}, "Ag": {"Vzz_1e21_V_per_m2": -1.6, "asymmetry": 0.0}, "In1": {"Vzz_1e21_V_per_m2": -6.27, "asymmetry": 0.0, "Vzz_axis": "along c", "isotope": "115In", "quadrupole_coupling_size_MHz": 117, "highest_NQR_line_MHz": 19.5}, "In2": {"Vzz_1e21_V_per_m2": -3.72, "asymmetry": 0.22, "Vzz_axis": "along c (towards a neighbouring Ge)", "isotope": "115In", "quadrupole_coupling_size_MHz": 69.4, "highest_NQR_line_MHz": 11.5}, "Ge1": {"Vzz_1e21_V_per_m2": -9.48, "asymmetry": 0.0, "isotope": "73Ge", "quadrupole_coupling_size_MHz": 44.9, "highest_NQR_line_MHz": 7.49}, "Ge2": {"Vzz_1e21_V_per_m2": -10.3, "asymmetry": 0.0, "isotope": "73Ge", "quadrupole_coupling_size_MHz": 48.7, "highest_NQR_line_MHz": 8.12}, "Ge3": {"Vzz_1e21_V_per_m2": -7.06, "asymmetry": 0.29, "isotope": "73Ge", "quadrupole_coupling_size_MHz": 33.4, "highest_NQR_line_MHz": 5.54}}}, "structure": {"cell": {"a": 4.898, "c": 10.808}, "sites": [["Ba", "2g", 0, 0.5, 0.25], ["Ag", "1a", 0, 0, 0], ["In", "1b", 0.5, 0.5, 0], ["In", "2g", 0, 0.5, 0.6243], ["Ge", "1c", 0.5, 0.5, 0.5], ["Ge", "1d", 0, 0, 0.5], ["Ge", "2g", 0, 0.5, 0.873]], "relaxed_in": "r²SCAN", "starting_structure": "a calculated one from the Alexandria database"}, "ground_state": {"method": "r²SCAN", "program": "dft", "energy_above_hull_meV_per_atom": 64, "magnetic_order": "none"}, "notes_on_the_results": {"notes": ["By Löwdin's projections, In1's p orbital along the axis of Vzz holds 0.66 electrons, and the two across it 0.62 each on average; In2's p orbital along the axis of Vzz holds 0.67 electrons, and the two across it 0.65 each on average. These counts move charge from anions to cations, so they compare only between sites with like neighbours, and to about 0.03 electron. In our tests an imbalance of under 0.2 electron followed the gradient poorly.", "At Ba, Ag, Ge1, Ge2 and Ge3, a coarser mesh of k-points may change the gradient by up to a quarter, or by 0.04 × 10²¹ V/m² where it is small."]}, "run_times": {"this_property": ["r²SCAN single point with electric field gradients, 2 runs (10 atoms): 11 s (726 k-points) and 40 s (1,568 k-points) on 16 vCPUs.", "r²SCAN single point (10 atoms, 384 k-points): 52 s on 4 vCPUs (Intel Xeon).", "Together these used 17 vCPU-minutes."]}}